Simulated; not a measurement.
{"series": "the reactions of one O vacancy (at O249, a vacancy of O) in a stack of amorphous HfO₂ on amorphous InGaZn₄O₇, by the reagent", "what_changes": "the reagent", "about": "These values are gathered from the members' own records, and the series may have further members that aren't given here. A pair of members is compared in the methods that have both. The methods disagree on it if two put it in opposite orders, each by more than any stated margin, and it's otherwise too close to tell if one is within that margin. Signs are counted likewise. A percentage is null where the mean size is within the margin. Agreement between methods doesn't show that they're right.", "quantities": [{"quantity": "the barrier from the start, in eV", "methods_and_checks": [{"for": ["H that leaves", "a proton that strips its H"], "about": "Plane-wave PAW DFT, with waves that fade out about a cutoff of 510 eV and end at 561, the one k-point (¼, ¼, ¼) and 0.01 eV of Gaussian smearing. A learned potential proposed each route, and r²SCAN and HSE06 each relaxed its ends and its elastic band, unless a member's note says otherwise. The other hybrids are single points on HSE06's path, and the other functionals on r²SCAN's. Each member has its own lowest route, so the partner atoms can differ, as well as what the series changes. A route has a start and an end. Each is this route's own local minimum, with the reactants or the products side by side, and their lowest form can lie well under it. Against 10 measured activation energies of H₂'s reaction with dangling bonds and of the H's loss, with zero-point terms, HSE06 was 0.35 eV off on average (16% of their size). That missed our marks, but beat predicting no change between like cases. The others' mean misses were: HISS 0.36 eV (17%), r²SCAN 0.39 eV (18%). At the Si and Ge of a channel, its barriers counted from H₂ in the gas were on average 0.33 eV too low (21%), and its energies to free an H atom 0.48 eV too high (18%). Some of the measured barriers count from H₂ dissolved in the oxide, which could move that first error by 0.1 eV (6%) either way. Those are all in Si, SiGe, SiC or SiO₂, and no other material's, passivant's or step's energy was checked."}, {"for": ["H₂"], "about": "Plane-wave PAW DFT, with waves that fade out about a cutoff of 510 eV and end at 561, the one k-point (¼, ¼, ¼) and 0.01 eV of Gaussian smearing. A learned potential proposed each route, and r²SCAN and HSE06 each relaxed its ends and its elastic band, unless a member's note says otherwise. The other hybrids are single points on HSE06's path, and the other functionals on r²SCAN's. Each member has its own lowest route, so the partner atoms can differ, as well as what the series changes. A route has a start and an end. Each is this route's own local minimum, with the reactants or the products side by side, and their lowest form can lie well under it. A site alone was relaxed once from the clean stack's structure, with no search for lower forms. Against 10 measured activation energies of H₂'s reaction with dangling bonds and of the H's loss, with zero-point terms, HSE06 was 0.35 eV off on average (16% of their size). That missed our marks, but beat predicting no change between like cases. The others' mean misses were: HISS 0.36 eV (17%), r²SCAN 0.39 eV (18%). At the Si and Ge of a channel, its barriers counted from H₂ in the gas were on average 0.33 eV too low (21%), and its energies to free an H atom 0.48 eV too high (18%). Some of the measured barriers count from H₂ dissolved in the oxide, which could move that first error by 0.1 eV (6%) either way. Those are all in Si, SiGe, SiC or SiO₂, and no other material's, passivant's or step's energy was checked."}], "members": [{"member": "H that leaves", "note": "The step is H in the O vacancy → the vacancy + H on a nearby anion, in a cell of charge +1. In HSE06 and r²SCAN an atom over 5 Å away moves by over 0.4 Å between the ends, so the energies may include a change in the stack itself. The two paths differ in whether Zn45–O126 changes, so some of the functionals' spread may come from that.", "HSE06": 1.93, "HISS": 2.1, "r²SCAN": 1.83}, {"member": "H₂", "note": "The step is the O vacancy + H₂ → 2 H on its cations.", "HSE06": 0.73, "HISS": 0.8, "r²SCAN": 0.65, "r²SCAN+rVV10": 0.67, "RPBE": 0.69}, {"member": "a proton that strips its H", "note": "The step is H in the O vacancy + H on a nearby anion → the vacancy + H₂, in a cell of charge +2. In HSE06 and r²SCAN the end's H₂ is stretched, so it is bound to the site and not free.", "HSE06": 1.8, "HISS": 1.84, "r²SCAN": 1.69}], "agreement": {"margin": 0.05, "all methods": {"on_each_member's_sign": {"agree": 3, "disagree": 0}, "on_each_pair's_order": {"agree": 3, "disagree": 0}}, "HISS against HSE06": {"on_each_member's_sign": {"agree": 3, "disagree": 0}, "on_each_pair's_order": {"agree": 3, "disagree": 0}, "mean_difference": 0.0933, "mean_absolute_difference_as_percent_of_the_mean_size": 6.3, "mean_absolute_difference_in_changes_between_members_as_percent_of_their_mean_size": 10.8}, "r²SCAN against HSE06": {"on_each_member's_sign": {"agree": 3, "disagree": 0}, "on_each_pair's_order": {"agree": 3, "disagree": 0}, "mean_difference": -0.0967, "mean_absolute_difference_as_percent_of_the_mean_size": 6.5, "mean_absolute_difference_in_changes_between_members_as_percent_of_their_mean_size": 2.5}}}, {"quantity": "the reverse barrier, in eV", "methods_and_checks": [{"for": ["H that leaves", "a proton that strips its H"], "about": "Plane-wave PAW DFT, with waves that fade out about a cutoff of 510 eV and end at 561, the one k-point (¼, ¼, ¼) and 0.01 eV of Gaussian smearing. A learned potential proposed each route, and r²SCAN and HSE06 each relaxed its ends and its elastic band, unless a member's note says otherwise. The other hybrids are single points on HSE06's path, and the other functionals on r²SCAN's. Each member has its own lowest route, so the partner atoms can differ, as well as what the series changes. A route has a start and an end. Each is this route's own local minimum, with the reactants or the products side by side, and their lowest form can lie well under it. Against 10 measured activation energies of H₂'s reaction with dangling bonds and of the H's loss, with zero-point terms, HSE06 was 0.35 eV off on average (16% of their size). That missed our marks, but beat predicting no change between like cases. The others' mean misses were: HISS 0.36 eV (17%), r²SCAN 0.39 eV (18%). At the Si and Ge of a channel, its barriers counted from H₂ in the gas were on average 0.33 eV too low (21%), and its energies to free an H atom 0.48 eV too high (18%). Some of the measured barriers count from H₂ dissolved in the oxide, which could move that first error by 0.1 eV (6%) either way. Those are all in Si, SiGe, SiC or SiO₂, and no other material's, passivant's or step's energy was checked."}, {"for": ["H₂"], "about": "Plane-wave PAW DFT, with waves that fade out about a cutoff of 510 eV and end at 561, the one k-point (¼, ¼, ¼) and 0.01 eV of Gaussian smearing. A learned potential proposed each route, and r²SCAN and HSE06 each relaxed its ends and its elastic band, unless a member's note says otherwise. The other hybrids are single points on HSE06's path, and the other functionals on r²SCAN's. Each member has its own lowest route, so the partner atoms can differ, as well as what the series changes. A route has a start and an end. Each is this route's own local minimum, with the reactants or the products side by side, and their lowest form can lie well under it. A site alone was relaxed once from the clean stack's structure, with no search for lower forms. Against 10 measured activation energies of H₂'s reaction with dangling bonds and of the H's loss, with zero-point terms, HSE06 was 0.35 eV off on average (16% of their size). That missed our marks, but beat predicting no change between like cases. The others' mean misses were: HISS 0.36 eV (17%), r²SCAN 0.39 eV (18%). At the Si and Ge of a channel, its barriers counted from H₂ in the gas were on average 0.33 eV too low (21%), and its energies to free an H atom 0.48 eV too high (18%). Some of the measured barriers count from H₂ dissolved in the oxide, which could move that first error by 0.1 eV (6%) either way. Those are all in Si, SiGe, SiC or SiO₂, and no other material's, passivant's or step's energy was checked."}], "members": [{"member": "H that leaves", "note": "The step is H in the O vacancy → the vacancy + H on a nearby anion, in a cell of charge +1. In HSE06 and r²SCAN an atom over 5 Å away moves by over 0.4 Å between the ends, so the energies may include a change in the stack itself. The two paths differ in whether Zn45–O126 changes, so some of the functionals' spread may come from that.", "HSE06": 1.64, "HISS": 1.73, "r²SCAN": 1.5}, {"member": "H₂", "note": "The step is the O vacancy + H₂ → 2 H on its cations.", "HSE06": 1.15, "HISS": 1.35, "r²SCAN": 1.09, "r²SCAN+rVV10": 1.08, "RPBE": 0.9}, {"member": "a proton that strips its H", "note": "The step is H in the O vacancy + H on a nearby anion → the vacancy + H₂, in a cell of charge +2. In HSE06 and r²SCAN the end's H₂ is stretched, so it is bound to the site and not free.", "HSE06": 0.72, "HISS": 0.77, "r²SCAN": 0.72}], "agreement": {"margin": 0.05, "all methods": {"on_each_member's_sign": {"agree": 3, "disagree": 0}, "on_each_pair's_order": {"agree": 3, "disagree": 0}}, "HISS against HSE06": {"on_each_member's_sign": {"agree": 3, "disagree": 0}, "on_each_pair's_order": {"agree": 3, "disagree": 0}, "mean_difference": 0.113, "mean_absolute_difference_as_percent_of_the_mean_size": 9.7, "mean_absolute_difference_in_changes_between_members_as_percent_of_their_mean_size": 16.3}, "r²SCAN against HSE06": {"on_each_member's_sign": {"agree": 3, "disagree": 0}, "on_each_pair's_order": {"agree": 3, "disagree": 0}, "mean_difference": -0.0667, "mean_absolute_difference_as_percent_of_the_mean_size": 5.7, "mean_absolute_difference_in_changes_between_members_as_percent_of_their_mean_size": 15.2}}}, {"quantity": "the reaction energy, in eV", "methods_and_checks": [{"for": ["H that leaves", "a proton that strips its H"], "about": "Plane-wave PAW DFT, with waves that fade out about a cutoff of 510 eV and end at 561, the one k-point (¼, ¼, ¼) and 0.01 eV of Gaussian smearing. A learned potential proposed each route, and r²SCAN and HSE06 each relaxed its ends and its elastic band, unless a member's note says otherwise. The other hybrids are single points on HSE06's path, and the other functionals on r²SCAN's. Each member has its own lowest route, so the partner atoms can differ, as well as what the series changes. A route has a start and an end. Each is this route's own local minimum, with the reactants or the products side by side, and their lowest form can lie well under it. Against 10 measured activation energies of H₂'s reaction with dangling bonds and of the H's loss, with zero-point terms, HSE06 was 0.35 eV off on average (16% of their size). That missed our marks, but beat predicting no change between like cases. The others' mean misses were: HISS 0.36 eV (17%), r²SCAN 0.39 eV (18%). At the Si and Ge of a channel, its barriers counted from H₂ in the gas were on average 0.33 eV too low (21%), and its energies to free an H atom 0.48 eV too high (18%). Some of the measured barriers count from H₂ dissolved in the oxide, which could move that first error by 0.1 eV (6%) either way. Those are all in Si, SiGe, SiC or SiO₂, and no other material's, passivant's or step's energy was checked."}, {"for": ["H₂"], "about": "Plane-wave PAW DFT, with waves that fade out about a cutoff of 510 eV and end at 561, the one k-point (¼, ¼, ¼) and 0.01 eV of Gaussian smearing. A learned potential proposed each route, and r²SCAN and HSE06 each relaxed its ends and its elastic band, unless a member's note says otherwise. The other hybrids are single points on HSE06's path, and the other functionals on r²SCAN's. Each member has its own lowest route, so the partner atoms can differ, as well as what the series changes. A route has a start and an end. Each is this route's own local minimum, with the reactants or the products side by side, and their lowest form can lie well under it. A site alone was relaxed once from the clean stack's structure, with no search for lower forms. Against 10 measured activation energies of H₂'s reaction with dangling bonds and of the H's loss, with zero-point terms, HSE06 was 0.35 eV off on average (16% of their size). That missed our marks, but beat predicting no change between like cases. The others' mean misses were: HISS 0.36 eV (17%), r²SCAN 0.39 eV (18%). At the Si and Ge of a channel, its barriers counted from H₂ in the gas were on average 0.33 eV too low (21%), and its energies to free an H atom 0.48 eV too high (18%). Some of the measured barriers count from H₂ dissolved in the oxide, which could move that first error by 0.1 eV (6%) either way. Those are all in Si, SiGe, SiC or SiO₂, and no other material's, passivant's or step's energy was checked."}], "members": [{"member": "H that leaves", "note": "The step is H in the O vacancy → the vacancy + H on a nearby anion, in a cell of charge +1. In HSE06 and r²SCAN an atom over 5 Å away moves by over 0.4 Å between the ends, so the energies may include a change in the stack itself. The two paths differ in whether Zn45–O126 changes, so some of the functionals' spread may come from that.", "HSE06": 0.28, "HISS": 0.37, "r²SCAN": 0.33}, {"member": "H₂", "note": "The step is the O vacancy + H₂ → 2 H on its cations.", "HSE06": -0.42, "HISS": -0.55, "r²SCAN": -0.44, "r²SCAN+rVV10": -0.41, "RPBE": -0.21}, {"member": "a proton that strips its H", "note": "The step is H in the O vacancy + H on a nearby anion → the vacancy + H₂, in a cell of charge +2. In HSE06 and r²SCAN the end's H₂ is stretched, so it is bound to the site and not free.", "HSE06": 1.07, "HISS": 1.07, "r²SCAN": 0.97}], "agreement": {"margin": 0.05, "all methods": {"on_each_member's_sign": {"agree": 3, "disagree": 0}, "on_each_pair's_order": {"agree": 3, "disagree": 0}}, "HISS against HSE06": {"on_each_member's_sign": {"agree": 3, "disagree": 0}, "on_each_pair's_order": {"agree": 3, "disagree": 0}, "mean_difference": -0.0133, "mean_absolute_difference_as_percent_of_the_mean_size": 12.4, "mean_absolute_difference_in_changes_between_members_as_percent_of_their_mean_size": 14.8}, "r²SCAN against HSE06": {"on_each_member's_sign": {"agree": 3, "disagree": 0}, "on_each_pair's_order": {"agree": 3, "disagree": 0}, "mean_difference": -0.0233, "mean_absolute_difference_as_percent_of_the_mean_size": 9.6, "mean_absolute_difference_in_changes_between_members_as_percent_of_their_mean_size": 10.1}}}]}